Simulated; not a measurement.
{"formula": "Cs2Ce(BO3)2", "space_group": "R-3m", "property": "spin–orbit splittings at the band edges", "method": {"name": "r²SCAN with spin–orbit coupling", "program": "dft", "known_error": "In our tests on 11 semiconductors with no atom heavier than tellurium, r²SCAN's split-off energies were typically 5% under the measured ones (in Carrier and Wei, arXiv:cond-mat/0403409), while its gaps are usually too narrow, and its spin splittings have had only one test against measurement (Sakano et al., arXiv:1205.3005)."}, "notes": ["The bands, and so the gap, were made self-consistent with spin–orbit coupling, with no atom moved.", "The crystal has an inversion, which with time reversal keeps every level twofold, so no band's spins are split.", "The remaining notes are on the crystal's structure and ground state.", "The gap in r²SCAN is typically 20 to 30% too narrow, by our tests."], "values": {"r²SCAN_gap_without_the_coupling_eV": 1.55, "r²SCAN_gap_with_the_coupling_eV": 1.47, "valence_top_at": "Γ", "conduction_bottom_at": "Γ", "valence_spin_splitting_meV": 0, "valence_spin_splitting_coefficient_α_eV_Å": 0, "conduction_spin_splitting_meV": 0, "conduction_spin_splitting_coefficient_α_eV_Å": 0}, "structure": {"cell": {"a": 5.609, "c": 20.359}, "sites": [["Cs", "6c", 0, 0, 0.2119], ["Ce", "3a", 0, 0, 0], ["B", "6c", 0, 0, 0.3959], ["O", "18h", 0.1424, 0.8576, 0.6032]], "relaxed_in": "r²SCAN", "starting_structure": "a calculated one from the Alexandria database"}, "ground_state": {"method": "r²SCAN", "program": "dft", "energy_above_hull_meV_per_atom": 27, "magnetic_order": "none"}, "notes_on_the_results": {"notes": ["Without the coupling, neither edge is a threefold level that lies clear of the other bands, so no split-off energy is given."]}, "run_times": {"this_property": ["r²SCAN+SOC single point with band energies (11 atoms, 4×4×4 k-mesh, with a search for the band edges over many further k-points): 8 s on 16 vCPUs (Intel Xeon)."]}}